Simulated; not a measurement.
{"formula": "BaHgSe2", "space_group": "Pmc2_1", "property": "the band gap in LAK, TASK, mTASK or HLE17, semilocal stand-ins for a hybrid", "method": {"name": "a meta-GGA made for gaps, starting from the crystal as relaxed in r²SCAN+rVV10", "program": "VASP 6.6.1", "settings": {"functional": "HLE17"}, "run_in": "HLE17", "in_general": "Each meta-GGA is self-consistent on the ground state's structure and magnetic order, without spin–orbit coupling. In our tests against measured gaps, mean errors for s–p semiconductors and wide-gap insulators were: TASK +0.1 and −0.5 eV, mTASK +0.4 and +0.5, LAK −0.2 and −2.4, HLE17 −0.3 and −1.7, and r²SCAN −0.6 and −2.5. All were low for oxides with empty d shells, and TASK averaged −0.7 in oxides and fluorides. VASP gives the levels, and our own scripts find the band edges. Any check in GPAW calls Libxc through a wrapper of our own for LAK and HLE17, and makes some of its PAW files afresh.", "caveats": ["HLE17's authors scaled its exchange and correlation empirically, partly to match semiconductors' measured band gaps, and this crystal may have been among those used."]}, "values": {"band_gap_in_HLE17_in_eV": 1.23, "excess_of_the_least_direct_gap_over_the_band_gap_in_HLE17_in_eV": 0.03}, "structure": {"cell": {"a": 4.374, "b": 14.906, "c": 7.608}, "sites": [["Ba", "2a", 0, 0.1012, 0], ["Ba", "2a", 0, 0.3916, 0.3201], ["Hg", "2b", 0.5, 0.1433, 0.5066], ["Hg", "2b", 0.5, 0.3515, 0.8395], ["Se", "2a", 0, 0.2263, 0.621], ["Se", "2b", 0.5, 0.0164, 0.2755], ["Se", "2b", 0.5, 0.2603, 0.1116], ["Se", "2b", 0.5, 0.4701, 0.6113]], "relaxed_in": "r²SCAN+rVV10", "starting_structure": "a measured one from the Crystallography Open Database"}, "notes_on_the_results": {"notes": ["Band gap in HLE17, by VASP, on the structure that r²SCAN+rVV10 gave: 1.23 eV, indirect, from Γ to the zone-boundary point k = (0, 0.5, 0). At their nearest, the two edges' k-points lie 0.21 Å⁻¹ apart. The least direct gap is 1.27 eV, at the zone-boundary point k = (0, 0.5, 0). Here k is in the reciprocal axes of the conventional cell.", "Band gap in r²SCAN+rVV10 itself, by our DFT code in the ground state: 1.16 eV, indirect, from a point near k = (0.05, 0, 0) to the zone-boundary point k = (0, 0.5, 0)."]}, "run_times": {"this_calculation": ["VASP, HLE17 ground state and band-edge search (16 atoms, 24 k-points): 16 min on 16 vCPUs (AMD EPYC)."]}}